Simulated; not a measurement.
{"formula": "CaSiN2", "space_group": "Pbca", "property": "point defect", "of": {"defect": "N on Si's site", "site": ["Si", "8c", 0.2272, 0.5163, 0.812]}, "method": {"name": "r²SCAN supercell at one k-point, searched from several starting structures in PBEsol, corrected for its size, and set against HSE06's band edges", "program": "VASP 6.6.1, with our DFT code for the band edges and the permittivity, and pydefect 0.10.1 for the correction", "known_error": "This sort of defect wasn't checked systematically, but donors' levels deeper than 0.1 eV were 0.4 eV from measured ones on average, and anion vacancies' 0.6 eV; formation energies were 0.5 eV off for Schottky and Frenkel pairs, nearly all in halides, and a like calculation of neutral oxygen vacancies was 0.8 eV off."}, "notes": ["N₂ is taken as no richer than at 1000 K and 1 bar, and all else is at 0 K.", "The remaining notes are on the crystal's structure and ground state.", "A real form can lie above another if it is made at high pressure or temperature. DFT can also misrank two forms, as r²SCAN puts rutile above anatase, and hcp Co above bcc.", "The gap in r²SCAN is typically 20 to 30% too narrow, by our tests."], "caution": "Some of these results are doubtful; see the notes after them.", "values": {"host_band_gap_eV": 4.75, "stable_charges": [1, -1, -2, -3], "further_charges_may_be_stable": true, "transition_levels": [{"charges": "+1/-1", "above_valence_band_eV": 1.81, "below_conduction_band_eV": 2.93}, {"charges": "-1/-2", "above_valence_band_eV": 2.59, "below_conduction_band_eV": 2.15}, {"charges": "-2/-3", "above_valence_band_eV": 3.04, "below_conduction_band_eV": 1.71}], "formation_energy_with_fermi_level_at_valence_band_top_eV": {"+1": 5.75, "0": 7.64, "-1": 9.38, "-2": 11.98, "-3": 15.02}, "formation_energy_with_fermi_level_in_mid_gap_eV": 7.01, "growth_for_these_energies": {"favours_the_defect": "most", "chemical_potentials_from_elements_at_0_K_eV": {"N": -1.03, "Si": -2.35}, "in_equilibrium_with": ["N₂ gas at 1000 K and 1 bar", "solid Ca₅Si₂N₆ from the Materials Project"]}, "opposite_growth": {"chemical_potentials_from_elements_at_0_K_eV": {"N": -2.26, "Si": -0.21}, "in_equilibrium_with": ["solid Ca₂Si₅N₈ from the Materials Project", "solid CaSi from the Materials Project"], "adds_to_formation_energy_eV": 3.37}, "unpaired_electrons": {"+1": 0, "-1": 0, "-2": 1, "-3": 0}, "capture_of_a_carrier": {"charge_before": -2, "captures": "hole", "zero_phonon_line_eV": 2.59, "relaxation_energy_eV": 1.01, "mean_phonon_energy_meV": 78, "huang_rhys_factor": null, "classical_barrier_to_nonradiative_capture_eV": 0.62, "emission_peak_if_radiative_eV": 1.58, "emission_width_at_300_K_eV": 0.7}}, "structure": {"cell": {"a": 5.121, "b": 10.196, "c": 14.788}, "sites": [["Ca", "8c", 0.1521, 0.2257, 0.1875], ["Ca", "8c", 0.241, 0.509, 0.5651], ["Si", "8c", 0.1837, 0.23, 0.4373], ["Si", "8c", 0.2272, 0.5163, 0.812], ["N", "8c", 0.0949, 0.5232, 0.2156], ["N", "8c", 0.1486, 0.7231, 0.0354], ["N", "8c", 0.1953, 0.5732, 0.4091], ["N", "8c", 0.2234, 0.1799, 0.8382]], "relaxed_in": "r²SCAN", "starting_structure": "a measured one from the Crystallography Open Database"}, "ground_state": {"method": "r²SCAN", "program": "our DFT code", "energy_above_hull_meV_per_atom": 14, "magnetic_order": "none"}, "notes_on_the_results": {"notes": ["Charges from +1 to −3 were calculated, in a supercell of 128 atoms whose images lie 10.2 Å apart. There, at one mean-value k-point, away from Γ, VASP relaxed 23 defect structures with PBEsol, and then, with r²SCAN, the best at each charge that the defect held. A relaxation stops, often at its first step in the second functional, once it is predicted to gain under 4 meV more in the first or 8 meV in the second, and that gain is counted. One that runs out of steps may have up to 50 meV left. The size correction (after Kumagai and Oba) uses a static permittivity of 10.9 to 17.4 by axis. Of two sites it is on the one that is lowest at a charge of +1, by 0.59 eV in PBEsol. Its other charges were started only there, and on another site its levels may differ.", "Aligned by the mean electrostatic potential, HSE06's valence-band top lies 0.59 eV below r²SCAN's, and its conduction-band bottom 0.15 eV above r²SCAN's, whose gap is 4.01 eV with the supercell's settings. Unless it is said below, a deep level stays put while those edges move, so its depth changes by that edge's shift.", "The level (+1/−1) takes more than one electron at once, but there the charge 0 lies 0.07 eV higher, so near that a negative U isn't shown.", "At a charge of +1, it has 4 N at 1.48 to 1.53 Å, where Si had 4 N at 1.74 Å. At a charge of −1, it has 2 N at 1.31 to 1.36 Å, where Si had 4 N at 1.74 Å (of which 2 N are now 2.62 to 3.44 Å away), and lies 1.4 Å off the site, and one Ca atom has moved 1.5 Å towards the defect's site. At a charge of −2, with one unpaired electron and 71% of the atoms' spin on two N, it has 2 N at 1.38 to 1.42 Å, where Si had 4 N at 1.74 Å (of which 2 N are now 2.74 to 3.61 Å away), and lies 1.4 Å off the site, and one Ca atom has moved 1.9 Å towards the defect's site. At a charge of −3, it has 2 N at 1.49 Å, where Si had 4 N at 1.74 Å (of which 2 N are now 2.91 to 4.08 Å away), and lies 1.6 Å off the site, and one Ca atom has moved 2.7 Å towards the defect's site.", "At a charge of −2 the defect can capture a hole from the valence-band top, which frees 2.59 eV. The atoms then move, by 3.8 amu^½ Å in mass-weighted distance, and give 1.01 eV to phonons, so the emission peaks at 1.58 eV. Of that relaxation, 0.23 eV is the correction for the cell's size, mostly for the ions' polarisation beyond it. The motion and its forces are only those within the cell. By the forces that set off that motion, the phonons' mean energy is 78 meV, and so the Huang–Rhys factor is 13. That makes the band 0.66 eV wide at half its height in the cold, and 0.70 eV at 300 K. The two states' parabolas cross 0.62 eV up, which is the classical barrier to capture without light. Any error in HSE06's gap passes into these energies. Stiff modes rule the phonons' mean energy, and far softer ones the atoms' motion, so that Huang–Rhys factor can't be trusted. The hole is taken from its band's edge, though by this method it first traps itself in this crystal, by perhaps 0.26 eV, which would lower the zero-phonon line by as much. In our tests in GaN, this method's emission peaks were 0.15 to 0.9 eV too low.", "At a charge of −3 at least one starting structure didn't settle, or rearranged the whole cell, and is left out.", "A separate search, for the crystal's doping limits, found this defect lower, with a formation energy at the valence-band top of 3.72 eV at a charge of +3, 5.38 eV at +2, 11.35 eV at −2, 14.51 eV at −3, 16.82 eV at −4 and 19.97 eV at −5, though perhaps on another site. So a stable charge or a level may be missing or wrong here.", "Only the nearest neighbours are listed, so longer bonds may be left out. HSE06 often makes so wide a gap too narrow, by a few tenths of an eV or, in the widest, by over 2 eV, so levels may lie further from one edge or both than is given, and one just inside the true gap may be missed. The edges' error also passes into the formation energies of charged states, and of those with a shallow or localised carrier.", "The remaining notes are on the crystal's structure and ground state.", "The crystal lies 14 meV per atom above another structure of this formula, one from our own calculations in space group P2_12_12_1."]}, "run_times": {"this_property": ["Our DFT code, r²SCAN single point (64 atoms, 16 k-points): 15 s on 16 vCPUs (AMD EPYC).", "Our DFT code, HSE06 single point with band energies (64 atoms, 8 k-points, bands at 1 k-point): 3.4 min on 32 vCPUs (AMD EPYC).", "Our DFT code, r²SCAN single point with band energies (64 atoms, 30 k-points, bands at 4 k-points): 25 s on 16 vCPUs (AMD EPYC).", "Our DFT code, r²SCAN DFPT Γ-point phonons, permittivity and Born charges with their ground state (64 atoms, 16 k-points, further k-points of its own for the field's response): 5.7 min on 16 vCPUs (AMD EPYC).", "pydefect, finite-size charge corrections, 27 runs: 2 to 4 s each on 4 vCPUs (AMD EPYC), summing to 85 s.", "Its runs, timed or not, include those on the perfect crystal, and any on an element, but not those behind its hull of competing phases."]}}